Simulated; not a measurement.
{"formula": "Ni4B3", "space_group": "Pnma", "property": "relaxed structure and ground state", "method": {"name": "RPBE", "program": "dft", "in_general": "The crystal is relaxed with density functional theory in a plane-wave PAW code, using RPBE, a GGA functional, with spin. DFT starts from a learned potential's guess (PET-MAD or PET-OMat) where that lies near the starting structure, and from the starting structure too where the guess goes far. A few collinear magnetic orders are tried wherever a moment survives, and the relaxation keeps the starting symmetry unless such an order lowers it. All this is at 0 K, for perfectly ordered crystals, without zero-point energy, spin–orbit coupling, a Hubbard U or long-range dispersion forces."}, "structure": {"cell": {"a": 12.052, "b": 3.017, "c": 6.631}, "sites": [["Ni", "4c", 0.0498, 0.25, 0.2512], ["Ni", "4c", 0.1234, 0.25, 0.6708], ["Ni", "4c", 0.2999, 0.25, 0.8823], ["Ni", "4c", 0.3514, 0.25, 0.4941], ["B", "4c", 0.0247, 0.25, 0.9388], ["B", "4c", 0.2428, 0.25, 0.1851], ["B", "4c", 0.4614, 0.25, 0.9784]], "relaxed_in": "RPBE", "starting_structure": "a measured one from the Crystallography Open Database", "before_relaxation": {"space_group": "Pnma", "cell": {"a": 11.954, "b": 2.982, "c": 6.568}, "sites": [["Ni", "4c", 0.0503, 0.25, 0.249], ["Ni", "4c", 0.1244, 0.25, 0.6675], ["Ni", "4c", 0.2998, 0.25, 0.8788], ["Ni", "4c", 0.3516, 0.25, 0.4912], ["B", "4c", 0.0315, 0.25, 0.9328], ["B", "4c", 0.2435, 0.25, 0.1792], ["B", "4c", 0.4644, 0.25, 0.9815]]}}, "values": {"volume_Å3_per_atom": 8.61, "density_g_per_cm3": 7.36, "formation_energy_eV_per_atom": -0.264, "band_gap_eV": 0.0, "magnetic_order": "none"}, "measured": ["Measured at an unlisted temperature: a = 11.954 Å, b = 2.982 Å and c = 6.568 Å (Acta Chemica Scandinavica, 1967; COD 1510943). The relaxed volume is 3.0% larger. In the measured cell, the relaxed fractional coordinates put every atom within 0.09 Å of its measured place. One B atom's 2 nearest B in the measured crystal lie at a mean of 1.89 Å, and in the relaxed one the same atoms lie at a mean of 1.81 Å. Either the calculation or the measurement may be at fault, since published coordinates are often much less sure than the cell."], "notes_on_the_results": {"notes": ["Relaxed Ni₄B₃: space group Pnma, 28 atoms in the primitive cell, 8.61 Å³ per atom, 7.36 g/cm³", "Neighbours: Ni1 has 7 B at 2.09 to 2.37 Å and 6 Ni (2 at 2.51, 2 at 2.57 and 2 at 2.63 Å). Ni2 has 6 B at 2.14 to 2.22 Å and 7 Ni at 2.55 to 2.64 Å. Ni3 has 4 B (1 at 2.05, 2 at 2.06 and 1 at 2.12 Å) and 8 Ni at 2.48 to 2.65 Å. Ni4 has 6 B at 2.14 to 2.43 Å and 7 Ni at 2.48 to 2.65 Å. B1 and B3 have 2 B at 1.80 to 1.81 Å (113 to 114° apart) and 7 Ni at 2.05 to 2.22 Å. B2 has 9 Ni at 2.06 to 2.43 Å.", "Formation energy: −0.264 eV per atom, from ferromagnetic fcc Ni (space group Fm-3m) and α-rhombohedral B (space group R-3m).", "Magnetism: no moments. No lower state came from starting with parallel or opposed spins.", "Band gap (RPBE): none, so it is a metal. The density of states at the Fermi level, averaged over about 0.1 eV, is 0.42 per eV per atom."]}, "run_times": {"this_calculation": ["The learned potential PET-OMat, first guess at the structure, which DFT may not use (28 atoms): 8 s on 4 vCPUs (Intel Xeon).", "RPBE single point, 3 runs (28 atoms): from 17 s (128 k-points, light settings) to 23 s (42 k-points, spin-polarised) on 4 vCPUs (AMD EPYC), summing to 58 s.", "RPBE single point, 11 runs: from 8 s (28 atoms, 128 k-points, spin-polarised, light settings) to 44 s (56 atoms, 80 k-points, spin-polarised, light settings) on 16 vCPUs (AMD EPYC), summing to 3.4 min.", "RPBE relaxation (28 atoms, 168 k-points, 6 steps): 15 s on 16 vCPUs (AMD EPYC).", "RPBE single point with band energies (28 atoms, 198 k-points, bands at 187 k-points): 28 s on 16 vCPUs (AMD EPYC).", "Together these used 71 vCPU-minutes."]}}